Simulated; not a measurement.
{"formula": "Sr3Cu2Au4", "space_group": "C2/m", "property": "relaxed structure and formation energy", "method": {"name": "r²SCAN", "program": "dft", "known_error": "On alloys and other crystals with few anions or none in our tests, it missed measured formation enthalpies by 0.05 eV per atom and volumes by 1.5% on average. Its competing phases and elements may have used any of our builds. Put on one zero, their energies agreed within 0.13 meV per atom in nine of ten, but about one magnetic run in fifty ended in another state."}, "notes": ["A learned potential took the relaxation's first steps, and DFT finished it. No distortion of lower symmetry was looked for, except any that an order of spins or orbitals brings, so the crystal may be unstable against one.", "The values with spin–orbit coupling rest on a further run, with no atom moved. All the others leave it out.", "The hull is built from a list of measured and predicted phases of these elements, in the same method. Most of those were relaxed by a learned potential and then loosely by DFT, which in a few left the potential's cell as it was.", "In our tests the cohesive energies of 22 transition metals missed by 0.4 eV per atom on average, and a compound carries its elements' errors in proportion.", "The states at the Fermi level are averaged over about 0.1 eV.", "A label such as Sr1 counts that element's sites, in the structure's order.", "The formation energy is relative to fcc Sr (ferromagnetic in r²SCAN, unlike the real metal; the moments lower that metal by about 8 meV per Sr atom), fcc Cu and fcc Au.", "Our list of phases has no other structure of this formula, so none was compared."], "structure": {"cell": {"a": 11.378, "b": 4.522, "c": 8.917, "beta": 107.18}, "sites": [["Sr", "2a", 0, 0, 0], ["Sr", "4i", 0.3349, 0, 0.3327], ["Cu", "4i", 0.3897, 0, 0.7171], ["Au", "4i", 0.0612, 0, 0.3832], ["Au", "4i", 0.2851, 0, 0.9319]], "relaxed_in": "r²SCAN", "before_relaxation": {"source": "a calculated one from the Alexandria database", "space_group": "C2/m", "cell": {"a": 11.446, "b": 4.599, "c": 9.024, "beta": 108.07}, "sites": [["Sr", "2a", 0, 0, 0], ["Sr", "4i", 0.3353, 0, 0.3325], ["Cu", "4i", 0.3883, 0, 0.7159], ["Au", "4i", 0.062, 0, 0.3842], ["Au", "4i", 0.285, 0, 0.9329]]}}, "values": {"formation_energy_eV_per_atom": -0.596, "energy_above_hull_meV_per_atom": 36, "cohesive_energy_eV_per_atom": 3.58, "band_gap_eV": 0.0, "states_at_fermi_level_per_eV_per_atom": 0.34, "unenhanced_sommerfeld_coefficient_mJ_per_K2_per_mol_of_atoms": 0.8, "density_g_per_cm3": 8.92, "volume_Å3_per_atom": 24.35, "magnetic_order": "none", "formation_energy_with_spin_orbit_eV_per_atom": -0.594, "band_gap_with_spin_orbit_eV": 0.0, "states_at_fermi_level_with_spin_orbit_per_eV_per_atom": 0.36, "dimensions_of_bonding": 3, "is_polar": false, "nearest_neighbours_Å": {"Cu–Au": 2.54, "Sr–Au": 3.25}, "neighbours": {"Sr1": "8 Au (4 at 3.25, 2 at 3.28 and 2 at 3.47 Å) and 4 Cu at 3.34 Å", "Sr2": "8 Au at 3.26 to 3.45 Å and 4 Cu (1 at 3.29, 1 at 3.30 and 2 at 3.34 Å)", "Cu": "3 Au (1 at 2.54 and 2 at 2.55 Å) and 6 Sr (1 at 3.29, 1 at 3.30 and 4 at 3.34 Å)", "Au1": "2 Cu at 2.55 Å (125° apart), 1 Au at 2.83 Å and 6 Sr (2 at 3.28, 2 at 3.34 and 2 at 3.36 Å)", "Au2": "1 Cu at 2.54 Å, 2 Au at 2.79 Å and 6 Sr at 3.25 to 3.47 Å"}, "lowest_mixture_of_other_formulas": [{"formula": "Sr3Au4", "space_group": "Immm", "share_of_atoms": 0.778, "formation_energy_eV_per_atom": -0.812, "structure_is_by_analogy": true}, {"formula": "Cu", "share_of_atoms": 0.222}], "energy_above_that_mixture_meV_per_atom": 36}, "notes_on_the_results": {"notes": ["The relaxed crystal is itself among the listed phases, one from Alexandria.", "No lower state came from starting with parallel spins."]}, "run_times": {"relaxation_and_ground_state": ["The learned potential PET-MAD, first guess at the structure, which DFT may not use (9 atoms): 10 s on 4 vCPUs (AMD EPYC).", "r²SCAN single point, 2 runs (9 atoms): 13 s (180 k-points, light settings) and 16 s (50 k-points, spin-polarised) on 4 vCPUs (AMD EPYC).", "r²SCAN single point, 3 runs (9 atoms): from 10 s (180 k-points, spin-polarised, light settings) to 15 s (480 k-points) on 16 vCPUs (AMD EPYC), summing to 35 s.", "r²SCAN relaxation, 2 runs (9 atoms): 11 s (192 k-points, 3 steps) and 18 s (480 k-points, 4 steps) on 16 vCPUs (AMD EPYC).", "r²SCAN single point with band energies (9 atoms, 240 k-points, bands at 264 k-points): 21 s on 16 vCPUs (AMD EPYC).", "r²SCAN single point with density of states (9 atoms, 108 k-points, 864-point k-mesh for the density of states): 18 s on 16 vCPUs (AMD EPYC).", "r²SCAN+SOC single point with density of states (9 atoms, 108 k-points, 864-point k-mesh for the density of states): 47 s on 16 vCPUs (AMD EPYC).", "Together these used 43 vCPU-minutes."]}}